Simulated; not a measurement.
{"formula": "Li3AgH4", "space_group": "Pmn2_1", "property": "spin–orbit splittings at the band edges", "method": {"name": "r²SCAN with spin–orbit coupling", "program": "dft", "known_error": "In our tests on 11 semiconductors with no atom heavier than tellurium, r²SCAN's split-off energies were typically 5% under the measured ones (in Carrier and Wei, arXiv:cond-mat/0403409), while its gaps are usually too narrow, and its spin splittings have had only one test against measurement (Sakano et al., arXiv:1205.3005)."}, "notes": ["The bands, and so the gap, were made self-consistent with spin–orbit coupling, with no atom moved.", "Coordinates of k are in the reciprocal axes of the conventional cell.", "The remaining notes are on the crystal's structure and ground state.", "The gap in r²SCAN is typically 20 to 30% too narrow, by our tests."], "structure": {"cell": {"a": 6.191, "b": 5.372, "c": 4.881}, "sites": [["Li", "2a", 0, 0.1458, 0], ["Li", "4b", 0.2488, 0.3275, 0.4997], ["Ag", "2a", 0, 0.8217, 0.5027], ["H", "2a", 0, 0.1526, 0.6057], ["H", "2a", 0, 0.8201, 0.1243], ["H", "4b", 0.2494, 0.3332, 0.1069]], "relaxed_in": "r²SCAN", "starting_structure": "a calculated one from the Alexandria database"}, "values": {"r²SCAN_gap_without_the_coupling_eV": 3.03, "r²SCAN_gap_with_the_coupling_eV": 3.02, "valence_top_at": "near k = (0.04, 0, 0)", "conduction_bottom_at": "near k = (0.32, 0, 0)", "valence_spin_splitting_meV": 8, "valence_spin_splitting_coefficient_α_eV_Å": 0.1, "conduction_spin_splitting_meV": 5}, "ground_state": {"method": "r²SCAN", "program": "dft", "energy_above_hull_meV_per_atom": 48, "magnetic_order": "none"}, "notes_on_the_results": {"notes": ["Without the coupling, neither edge is a threefold level that lies clear of the other bands, so no split-off energy is given.", "Spins at the valence edge: the band's two branches lie 8.1 meV apart. The edge lies 0.042 Å⁻¹ from Γ, where time reversal makes them meet, and 2.3 meV higher than the band there. Near Γ they part by 2αk, with a linear coefficient α of 0.10 eV Å along [1 0 0], under 0.05 along [0 1 0], and next to nothing at right angles to both. The spins mix Rashba's pattern with Dresselhaus's. Their component along any one axis makes up at most 88% of their squared length, with each direction of k weighted by its splitting squared. Rashba's pattern makes up 82% of the spins' squared length, with the same weights.", "Spins at the conduction edge: the band's two branches lie 5.3 meV apart. The edge lies 0.180 Å⁻¹ from the zone-boundary point k = (0.5, 0, 0), where time reversal makes them meet, and 298 meV lower than the band there. That is more than the splitting, so the edge has been moved by something else, and no linear coefficient describes it."]}, "run_times": {"this_property": ["r²SCAN+SOC single point with band energies (16 atoms, 72 k-points, with a search for the band edges over many further k-points): 31 s on 16 vCPUs (Intel Xeon)."]}}